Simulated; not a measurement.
{"formula": "CaY3Mg2", "space_group": "P4/mmm", "property": "magnetic moments under pressure", "method": {"name": "r²SCAN, from cells of slightly less and more volume with the shape and atoms relaxed, at 0 K", "program": "dft", "known_error": "In our tests of r²SCAN on three strongly magnetic metals, the net moment's fall with pressure was within 12% of the measured one in two of them, but three times too small in YFe₂, and in 29 crystals whose d ln m/d ln V was 1 or more, another meta-GGA found no magnetic order in half, and typically differed by a factor of two in the rest."}, "caution": "The crystal's structure or ground state is in some doubt; see the notes after the results.", "structure": {"cell": {"a": 3.81, "c": 12.831}, "sites": [["Ca", "1a", 0, 0, 0], ["Y", "1d", 0.5, 0.5, 0.5], ["Y", "2h", 0.5, 0.5, 0.2091], ["Mg", "2g", 0, 0, 0.3542]], "relaxed_in": "r²SCAN", "starting_structure": "a calculated one from the Alexandria database"}, "values": {"log_moment_slope_with_log_volume": -0.4, "hydrostatic_bulk_modulus_GPa": 34.9}, "ground_state": {"method": "r²SCAN", "program": "dft", "energy_above_hull_meV_per_atom": 52, "magnetic_order": "antiferromagnetic", "kind_of_order_is_decided_in_this_method": false}, "notes_on_the_results": {"notes": ["With 2% less and more volume (steps of 0.02 in ln V), and the shape and atoms relaxed, in the same magnetic order, the pressure changes by +0.72 and −0.68 GPa, which is a bulk modulus of 34.9 GPa. Each 1% of volume changes a by 0.28% and c by 0.45%.", "The integral of the spin density's size, which is 0.24 μB per atom, changes by +0.75% when squeezed and by −0.86% when stretched, so d ln m/d ln V is −0.40.", "The remaining notes are on the crystal's structure and ground state.", "The magnetic order is undecided, since the lowest states are too close to rank with confidence. DFT often gives a metal weak moments that the real one lacks, so this one's may not be real.", "In its magnetic order, a distortion strains the crystal by up to 0.5%, which is averaged out in the structure that is given."]}, "run_times": {"this_property": ["r²SCAN relaxation in a fixed cell, 6 runs (12 atoms, 240 k-points, spin-polarised): from 61 s to 3.7 min (both of those: 3 steps) on 16 vCPUs, summing to 11 min."]}}